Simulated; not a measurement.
{"material": "CuAu(101) on AlN(10−10) (wurtzite structure)", "family": "metal films on covalent crystals", "design": {"metal": "CuAu(101)", "substrate": "AlN(10-10)"}, "interface": "CuAu(101) on AlN(10−10) (wurtzite structure)", "metal_structure": "L1₀", "model": "A clean film on a clean face, at 0 K. It is strained to a common cell with at least six of its atoms to a layer, and never to a smaller one or a multiple of that, even where the two lattices match, so it usually meets the face at many different sites. The work of adhesion is the work to part them, or twice the metal's surface energy if that is less. The contact angle follows from it by the Young–Dupré equation.", "method": "r²SCAN+rVV10 with PAW at 450 eV, in the DFT code. The learned potential PET-MAD searched for the face's reconstruction and the film's placing, and DFT relaxed the lowest that it found, with the ceramic's lower half held and the film's outer layers rigid. There is no dipole correction. Each material's crystal and surface energy, and an insulator's band edges, were calculated once beforehand, and aren't among this design's timed runs.", "check_against_measurements": {"summary": "This method failed its check. The work of adhesion was compared with published wetting, mostly read at second hand. Nearly all is of liquid drops, whose works were divided by 0.78, the median ratio of the liquids' measured tensions to the calculated surface energies. On 27 pairs, changes were 0.65 J/m² off, where 0.45 was allowed and predicting none gives 0.61, and the values were 0.7 J/m² too high on average, perhaps because the measured faces were oxidised. Changes of metal on one crystal were 0.44 off, against 0.70, and changes of crystal 0.92, against 0.36. The angle was not scored, and the height and the barrier are unchecked. Only six of the listed crystals were compared, and no film of Sb, Bi or a compound.", "properties": {}}, "warnings": ["The film is perfectly ordered, and none of its elements is let gather at a face. Its contact angle is only formal."], "work_of_adhesion_J_per_m2": 1.96, "work_to_part_J_per_m2": 1.96, "work_to_part_before_sides_relax_J_per_m2": 2.51, "work_to_part_by_PET_MAD_J_per_m2": 1.36, "given_back_as_sides_relax_J_per_m2": {"film": 0.19, "ceramic": 0.35}, "contact_angle_degrees": 67, "metal_surface_energy_J_per_m2": 1.41, "ceramic_surface_energy_mean_of_both_faces_J_per_m2": 2.61, "first_layer_above_highest_ceramic_atom_angstrom": 2.22, "first_layer_to_nearest_ceramic_atom": {"Au–Al": {"least_angstrom": 2.5, "mean_angstrom": 2.82, "film_atoms": 6, "film_atoms_near_the_least": 3, "near_means_within_angstrom": 0.35}, "Au–N": {"least_angstrom": 2.29, "mean_angstrom": 2.91, "film_atoms": 6, "film_atoms_near_the_least": 2, "near_means_within_angstrom": 0.35}, "Cu–Al": {"least_angstrom": 2.54, "mean_angstrom": 2.73, "film_atoms": 6, "film_atoms_near_the_least": 6, "near_means_within_angstrom": 0.35}, "Cu–N": {"least_angstrom": 2.0, "mean_angstrom": 2.66, "film_atoms": 6, "film_atoms_near_the_least": 3, "near_means_within_angstrom": 0.35}}, "in_the_top_angstrom_of_a_cell_of_the_bare_face": "2 N and 2 Al", "area_angstrom2": 77.1, "film_principal_strains": [0.0368, -0.0391], "angle_as_laid_between_film_shortest_in_plane_bond_and_face_shortest_repeat_degrees": 0.0, "k_mesh": [5, 2, 1], "electron_barrier_with_HSE06_edges_eV": 3.31, "ceramic_HSE06_gap_on_its_mesh_eV": 5.63, "barrier_range_over_the_middle_atoms_eV": 0.45, "barrier_definition": "The bulk's HSE06 conduction edge, lined up on the electrostatic potential at the slab's middle atoms, less the slab's r²SCAN+rVV10 Fermi level. The range is the span of those atoms' line-ups. That span is between single sites of a thin, relaxed slab, and isn't the mean's error. In 173 test designs the innermost atoms alone moved the mean by at most about 0.25 eV.", "bulk_HSE06_and_r2SCAN_edges_seconds_on_16_CPUs": 20, "crystals": ["CuAu is indexed in P4/mmm, with a = 2.845 Å, c = 3.533 Å, as DFT relaxed it. It started from the Crystallography Open Database's entry 9004223, which PET-MAD relaxed first."], "structure_relaxed_by_PET_MAD": {"cell_angstrom": [[3.103, 4.973, 0.0], [-12.412, 4.973, 0.0], [0.0, 0.0, 28.833]], "elements": ["Al", "Al", "Al", "Al", "Al", "N", "N", "N", "N", "N", "Al", "Al", "Al", "Al", "Al", "N", "N", "N", "N", "N", "Al", "Al", "Al", "Al", "Al", "N", "N", "N", "N", "N", "Al", "Al", "Al", "Al", "Al", "N", "N", "N", "N", "N", "Al", "Al", "Al", "Al", "Al", "N", "N", "N", "N", "N", "Al", "Al", "Al", "Al", "Al", "N", "N", "N", "N", "N", "Al", "Al", "Al", "Al", "Al", "N", "N", "N", "N", "N", "Al", "Al", "Al", "Al", "Al", "N", "N", "N", "N", "N", "Cu", "Cu", "Cu", "Cu", "Cu", "Cu", "Au", "Au", "Au", "Au", "Au", "Au", "Cu", "Cu", "Cu", "Cu", "Cu", "Cu", "Au", "Au", "Au", "Au", "Au", "Au", "Cu", "Cu", "Cu", "Cu", "Cu", "Cu", "Au", "Au", "Au", "Au", "Au", "Au", "Cu", "Cu", "Cu", "Cu", "Cu", "Cu", "Au", "Au", "Au", "Au", "Au", "Au"], "positions_angstrom": [[0.0, 0.126, 5.695], [-9.308, 5.099, 5.695], [-6.206, 5.099, 5.695], [0.0, 5.099, 5.695], [-3.103, 5.099, 5.695], [-9.309, 6.848, 5.5], [-6.206, 6.848, 5.5], [-3.103, 6.848, 5.5], [0.0, 1.876, 5.5], [-3.103, 1.876, 5.5], [-7.757, 7.432, 6.265], [-4.654, 7.432, 6.265], [-4.654, 2.459, 6.265], [-10.86, 7.432, 6.265], [-1.551, 2.459, 6.265], [-10.86, 4.358, 6.333], [-7.757, 4.358, 6.333], [-4.654, 4.358, 6.333], [1.552, 4.358, 6.333], [-1.551, 4.358, 6.333], [-10.86, 4.988, 8.169], [-7.757, 4.988, 8.169], [-4.654, 4.988, 8.169], [1.552, 4.988, 8.169], [-1.551, 4.988, 8.169], [-7.757, 6.874, 8.143], [-4.654, 6.874, 8.143], [-4.654, 1.901, 8.143], [-10.86, 6.874, 8.143], [-1.552, 1.901, 8.143], [-9.309, 7.455, 9.022], [-6.206, 7.456, 9.022], [-3.103, 7.456, 9.022], [0.0, 2.483, 9.022], [-3.103, 2.483, 9.022], [-9.309, 9.353, 9.022], [-9.309, 4.38, 9.022], [-6.206, 4.38, 9.022], [0.0, 4.38, 9.022], [-3.103, 4.38, 9.022], [-9.312, 9.95, 10.822], [-9.315, 4.973, 10.822], [-6.203, 4.968, 10.833], [0.005, 4.978, 10.827], [-3.104, 4.977, 10.834], [-9.315, 6.868, 10.826], [-6.208, 6.866, 10.826], [-3.097, 6.874, 10.834], [0.002, 1.901, 10.827], [-3.101, 1.904, 10.827], [-7.763, 7.469, 11.688], [-4.656, 7.454, 11.703], [-4.646, 2.5, 11.712], [1.55, 2.491, 11.709], [-1.548, 2.503, 11.696], [-10.868, 4.389, 11.714], [-7.764, 4.374, 11.703], [-4.651, 4.392, 11.748], [1.556, 4.382, 11.715], [-1.547, 4.398, 11.72], [-10.883, 4.961, 13.532], [-7.779, 4.963, 13.498], [-4.647, 4.958, 13.585], [1.567, 4.964, 13.524], [-1.536, 4.988, 13.531], [-7.773, 6.846, 13.49], [-4.657, 6.844, 13.53], [-4.634, 1.906, 13.544], [-10.866, 6.847, 13.546], [-1.543, 1.876, 13.495], [-9.306, 7.486, 14.352], [-6.228, 7.472, 14.319], [-6.21, 2.518, 14.355], [-0.014, 2.514, 14.356], [-3.059, 2.526, 14.36], [-9.315, 9.329, 14.385], [-9.328, 4.334, 14.309], [-6.246, 4.369, 14.371], [0.016, 4.354, 14.32], [-3.061, 4.37, 14.399], [-9.308, 9.506, 16.378], [-13.114, 11.739, 16.733], [-16.415, 14.597, 16.194], [-7.906, 11.756, 16.657], [-11.59, 14.386, 16.316], [-15.133, 16.72, 16.763], [-6.585, 9.31, 16.596], [-10.548, 11.867, 16.666], [-14.044, 14.231, 16.878], [-5.323, 11.9, 16.728], [-8.96, 14.317, 16.606], [-15.694, 11.84, 16.812], [-7.692, 8.23, 18.872], [-11.423, 10.562, 18.872], [-14.949, 13.082, 19.009], [-6.272, 10.606, 18.886], [-9.754, 13.13, 18.884], [-13.488, 15.602, 18.992], [-8.847, 10.619, 18.834], [-12.348, 13.084, 18.89], [-16.1, 15.592, 18.888], [-7.192, 13.139, 18.806], [-14.003, 10.556, 18.874], [-17.543, 13.151, 18.873], [-9.814, 9.525, 21.117], [-13.434, 12.012, 21.117], [-17.054, 14.498, 21.117], [-8.263, 12.012, 21.117], [-11.883, 14.498, 21.117], [-15.503, 16.984, 21.117], [-7.228, 9.525, 21.117], [-10.848, 12.012, 21.117], [-14.469, 14.498, 21.117], [-5.677, 12.012, 21.117], [-9.297, 14.498, 21.117], [-16.02, 12.012, 21.117], [-8.39, 8.547, 23.333], [-12.01, 11.033, 23.333], [-15.63, 13.52, 23.333], [-6.838, 11.033, 23.333], [-10.459, 13.52, 23.333], [-14.079, 16.006, 23.333], [-9.424, 11.033, 23.333], [-13.044, 13.52, 23.333], [-16.664, 16.006, 23.333], [-7.873, 13.52, 23.333], [-14.596, 11.033, 23.333], [-18.216, 13.52, 23.333]]}, "structure_relaxed_by_DFT": {"cell_angstrom": [[3.103, 4.973, 0.0], [-12.412, 4.973, 0.0], [0.0, 0.0, 28.833]], "elements": ["Al", "Al", "Al", "Al", "Al", "N", "N", "N", "N", "N", "Al", "Al", "Al", "Al", "Al", "N", "N", "N", "N", "N", "Al", "Al", "Al", "Al", "Al", "N", "N", "N", "N", "N", "Al", "Al", "Al", "Al", "Al", "N", "N", "N", "N", "N", "Al", "Al", "Al", "Al", "Al", "N", "N", "N", "N", "N", "Al", "Al", "Al", "Al", "Al", "N", "N", "N", "N", "N", "Al", "Al", "Al", "Al", "Al", "N", "N", "N", "N", "N", "Al", "Al", "Al", "Al", "Al", "N", "N", "N", "N", "N", "Cu", "Cu", "Cu", "Cu", "Cu", "Cu", "Au", "Au", "Au", "Au", "Au", "Au", "Cu", "Cu", "Cu", "Cu", "Cu", "Cu", "Au", "Au", "Au", "Au", "Au", "Au", "Cu", "Cu", "Cu", "Cu", "Cu", "Cu", "Au", "Au", "Au", "Au", "Au", "Au", "Cu", "Cu", "Cu", "Cu", "Cu", "Cu", "Au", "Au", "Au", "Au", "Au", "Au"], "positions_angstrom": [[0.0, 0.126, 5.695], [-9.308, 5.099, 5.695], [-6.206, 5.099, 5.695], [0.0, 5.099, 5.695], [-3.103, 5.099, 5.695], [-9.309, 6.848, 5.5], [-6.206, 6.848, 5.5], [-3.103, 6.848, 5.5], [0.0, 1.876, 5.5], [-3.103, 1.876, 5.5], [-7.757, 7.432, 6.265], [-4.654, 7.432, 6.265], [-4.654, 2.459, 6.265], [-10.86, 7.432, 6.265], [-1.551, 2.459, 6.265], [-10.86, 4.358, 6.333], [-7.757, 4.358, 6.333], [-4.654, 4.358, 6.333], [1.552, 4.358, 6.333], [-1.551, 4.358, 6.333], [-10.86, 4.988, 8.169], [-7.757, 4.988, 8.169], [-4.654, 4.988, 8.169], [1.552, 4.988, 8.169], [-1.551, 4.988, 8.169], [-7.757, 6.874, 8.143], [-4.654, 6.874, 8.143], [-4.654, 1.901, 8.143], [-10.86, 6.874, 8.143], [-1.552, 1.901, 8.143], [-9.309, 7.455, 9.022], [-6.206, 7.456, 9.022], [-3.103, 7.456, 9.022], [0.0, 2.483, 9.022], [-3.103, 2.483, 9.022], [-9.309, 9.353, 9.022], [-9.309, 4.38, 9.022], [-6.206, 4.38, 9.022], [0.0, 4.38, 9.022], [-3.103, 4.38, 9.022], [-9.312, 9.947, 10.823], [-9.314, 4.971, 10.824], [-6.203, 4.966, 10.834], [0.005, 4.975, 10.826], [-3.105, 4.974, 10.834], [-9.315, 6.866, 10.823], [-6.208, 6.864, 10.823], [-3.098, 6.871, 10.831], [0.002, 1.898, 10.824], [-3.102, 1.901, 10.824], [-7.763, 7.464, 11.694], [-4.656, 7.448, 11.711], [-4.648, 2.493, 11.719], [1.551, 2.484, 11.717], [-1.548, 2.496, 11.699], [-10.867, 4.385, 11.705], [-7.763, 4.368, 11.694], [-4.652, 4.385, 11.738], [1.555, 4.375, 11.704], [-1.547, 4.391, 11.708], [-10.88, 4.952, 13.532], [-7.781, 4.956, 13.494], [-4.648, 4.948, 13.582], [1.565, 4.954, 13.521], [-1.536, 4.976, 13.522], [-7.775, 6.836, 13.475], [-4.654, 6.833, 13.515], [-4.639, 1.895, 13.531], [-10.862, 6.839, 13.534], [-1.543, 1.864, 13.476], [-9.303, 7.471, 14.367], [-6.23, 7.448, 14.326], [-6.211, 2.505, 14.369], [-0.016, 2.492, 14.364], [-3.057, 2.499, 14.369], [-9.315, 9.314, 14.354], [-9.326, 4.307, 14.286], [-6.248, 4.358, 14.348], [0.015, 4.33, 14.295], [-3.059, 4.341, 14.366], [-9.317, 9.506, 16.341], [-13.106, 11.772, 16.725], [-16.396, 14.557, 16.192], [-7.914, 11.768, 16.659], [-11.6, 14.456, 16.251], [-15.147, 16.727, 16.741], [-6.584, 9.32, 16.548], [-10.541, 11.891, 16.661], [-14.022, 14.265, 16.875], [-5.328, 11.884, 16.716], [-8.972, 14.335, 16.563], [-15.702, 11.893, 16.797], [-7.621, 8.229, 18.824], [-11.397, 10.523, 18.827], [-14.871, 13.056, 18.986], [-6.249, 10.566, 18.851], [-9.68, 13.124, 18.859], [-13.452, 15.585, 18.962], [-8.828, 10.612, 18.798], [-12.283, 13.07, 18.838], [-16.08, 15.588, 18.846], [-7.119, 13.122, 18.752], [-13.98, 10.535, 18.802], [-17.474, 13.14, 18.808], [-9.836, 9.543, 21.048], [-13.456, 12.029, 21.048], [-17.076, 14.515, 21.048], [-8.285, 12.029, 21.048], [-11.905, 14.515, 21.048], [-15.525, 17.002, 21.048], [-7.25, 9.543, 21.048], [-10.87, 12.029, 21.048], [-14.49, 14.515, 21.048], [-5.699, 12.029, 21.048], [-9.319, 14.515, 21.048], [-16.042, 12.029, 21.048], [-8.412, 8.564, 23.264], [-12.032, 11.051, 23.264], [-15.652, 13.537, 23.264], [-6.86, 11.051, 23.264], [-10.48, 13.537, 23.264], [-14.101, 16.023, 23.264], [-9.446, 11.051, 23.264], [-13.066, 13.537, 23.264], [-16.686, 16.023, 23.264], [-7.895, 13.537, 23.264], [-14.618, 11.051, 23.264], [-18.238, 13.537, 23.264]]}, "run_times": ["search of a film's placings with PET-MAD (128 atoms): 137 s on 16 vCPUs (AMD EPYC).", "r²SCAN+rVV10 relaxation of a slab, 5 runs (48 to 128 atoms): 51 to 550 s each on 16 vCPUs (AMD EPYC, Intel Xeon).", "r²SCAN+rVV10 levels of a slab (128 atoms): 368 s on 16 vCPUs (Intel Xeon)."]}